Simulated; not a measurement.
{"formula": "Ca3La3YS8", "space_group": "R-3m", "property": "band gap", "method": {"name": "HSE06, without phonons or spin–orbit coupling", "program": "dft", "known_error": "In our tests HSE06 closed several narrow gaps, of up to 0.3 eV, and an optical one of 0.75 eV. A zero can also be false where the real crystal has a lower symmetry."}, "notes": ["The calculation keeps the crystal's symmetry, so it could miss a gap that needs orbitals or charges to order, or atoms to pair."], "values": {"band_gap_eV": 0.0}, "structure": {"cell": {"a": 8.159, "c": 19.767}, "sites": [["Ca", "9d", 0.5, 0, 0.5], ["La", "9e", 0.5, 0, 0], ["Y", "3a", 0, 0, 0], ["S", "6c", 0, 0, 0.246], ["S", "18h", 0.1581, 0.8419, 0.0816]], "relaxed_in": "r²SCAN+rVV10", "starting_structure": "a calculated one from the Alexandria database"}, "ground_state": {"method": "r²SCAN+rVV10", "program": "dft", "energy_above_hull_meV_per_atom": 72, "band_gap_eV": 0.0, "magnetic_order": "none"}, "notes_on_the_results": {"notes": ["The remaining notes are on the crystal's structure and ground state.", "The ground state's Fermi level lies about 0.8 eV above a gap of about 2.1 eV, with 2 electrons between them for every 15 atoms."]}, "run_times": {"this_property": ["HSE06 single point with band energies (15 atoms, 50 k-points, bands at 5 k-points): 39 s on 16 vCPUs (AMD EPYC)."]}}